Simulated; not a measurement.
{"formula": "LiAsF6", "space_group": "R-3", "property": "point defect", "of": {"defect": "interstitial H"}, "method": {"name": "r²SCAN supercell at one k-point, searched from several starting structures in PBEsol, corrected for its size, and set against HSE06's band edges", "program": "VASP 6.6.1, with our DFT code for the band edges and the permittivity, and pydefect 0.10.1 for the correction"}, "notes": ["Charges from +1 to −1 were calculated, in a supercell of 64 atoms whose images lie 9.9 Å apart. There, at one mean-value k-point, away from Γ, VASP relaxed ten defect structures with PBEsol, and then, with r²SCAN, the best at each charge that the defect held. A relaxation stops, often at its first step in the second functional, once it is predicted to gain under 4 meV more in the first or 8 meV in the second, and that gain is counted. One that runs out of steps may have up to 50 meV left. The size correction (after Kumagai and Oba) uses a static permittivity of 4.9 to 5.4 by axis.", "Only its likeliest places were calculated, so a lower one may have been missed. Only the nearest neighbours are listed, so longer bonds may be left out. HSE06 often makes so wide a gap too narrow, by a few tenths of an eV or, in the widest, by over 2 eV, so levels may lie further from one edge or both than is given, and one just inside the true gap may be missed. The edges' error also passes into the formation energies of charged states, and of those with a shallow or localised carrier.", "The remaining notes are on the crystal's structure and ground state.", "The gap of a halide in r²SCAN is typically 25 to 35% too narrow, by our tests."], "values": {"host_band_gap_eV": 8.38, "stable_charges": [1, 0, -1], "transition_levels": [{"charges": "+1/0", "above_valence_band_eV": 5.59, "below_conduction_band_eV": 2.79}, {"charges": "0/-1", "above_valence_band_eV": 6.03, "below_conduction_band_eV": 2.35}], "formation_energy_with_fermi_level_at_valence_band_top_eV": {"+1": -3.58, "0": 2.01, "-1": 8.04}, "formation_energy_with_fermi_level_in_mid_gap_eV": 0.61, "growth_for_these_energies": {"favours_the_defect": "most", "chemical_potentials_from_elements_at_0_K_eV": {"H": -0.78}, "in_equilibrium_with": ["solid AsF₃ from the Materials Project", "solid LiH₂F₃ (structure by analogy)"]}, "unpaired_electrons": {"+1": 0, "0": 1, "-1": 0}, "capture_of_a_carrier": {"charge_before": 0, "captures": "hole", "zero_phonon_line_eV": 5.59, "relaxation_energy_eV": 2.34, "mean_phonon_energy_meV": 62, "huang_rhys_factor": 37.7, "classical_barrier_to_nonradiative_capture_eV": 1.12, "emission_peak_if_radiative_eV": 3.25, "emission_width_at_300_K_eV": 0.98}}, "structure": {"cell": {"a": 4.943, "c": 13.069}, "sites": [["Li", "3a", 0, 0, 0], ["As", "3b", 0, 0, 0.5], ["F", "18f", 0.0289, 0.4009, 0.2435]], "relaxed_in": "r²SCAN", "starting_structure": "a calculated one from the Materials Project"}, "ground_state": {"method": "r²SCAN", "program": "our DFT code", "energy_above_hull_meV_per_atom": 0, "magnetic_order": "none"}, "repeats": [{"of": "the study of a defect", "report": ["With r²SCAN, our DFT code recomputed the charge states that are stable or nearly so, on VASP's structures, with its own PAW files and elemental energies. The conditions of growth, the permittivity and HSE06's shift of the band edges weren't recomputed. Our DFT code's orbitals weren't examined, so VASP's runs decide which states count, and which of them move with a band edge. VASP's values are in brackets. Counting from the valence-band top, it has (+1/0) at 5.69 eV (5.59 eV); (0/−1) at 6.06 eV (6.03 eV). The defect's formation energy in mid-gap is 0.54 eV (0.61 eV), and its cost as H⁺ at the valence-band top is −3.71 eV (−3.64 eV), and its emission peaks at 3.30 eV (3.25 eV). The band is 0.99 eV wide (0.98 eV) at 300 K, but that keeps the phonons' energy from VASP's forces. The light is that of the transition that was picked from VASP's levels, and its relaxation is 2.39 eV (2.34 eV)."], "run_times": {"this_calculation": ["Our DFT code, r²SCAN single point, 5 runs (1 k-point): from 15 s to 27 s (both of those: 65 atoms, charged cell) on 4 vCPUs (Intel Xeon), summing to 2.0 min.", "pydefect, finite-size charge corrections, 3 runs: 2 s each on 4 vCPUs (AMD EPYC), summing to 6 s.", "Our DFT code, r²SCAN single point with band energies (8 atoms, 6×6×6 k-mesh, bands at 26 k-points): 11 s on 4 vCPUs (Intel Xeon).", "Together these used 9.0 vCPU-minutes."]}}], "notes_on_the_results": {"notes": ["Aligned by the mean electrostatic potential, HSE06's valence-band top lies 1.18 eV below r²SCAN's, and its conduction-band bottom 0.56 eV above r²SCAN's, whose gap is 6.64 eV with the supercell's settings. Unless it is said below, a deep level stays put while those edges move, so its depth changes by that edge's shift.", "At a charge of +1, it has 2 F at 1.10 to 1.24 Å. At a charge of 0, with one unpaired electron and 37% of the atoms' spin on one As, it has 1 F at 0.99 Å. At a charge of −1, it has 2 F at 1.12 to 1.18 Å, and 3 F atoms have moved 0.5 to 0.7 Å off their sites.", "From H₂ gas at 1000 K and 1 bar, whatever else that would form, H⁺ costs −3.64 eV with the Fermi level at the valence-band top.", "At a charge of 0 the defect can capture a hole from the valence-band top, which frees 5.59 eV. The atoms then move, by 3.6 amu^½ Å in mass-weighted distance, and give 2.34 eV to phonons, so the emission peaks at 3.25 eV. Of that relaxation, 0.57 eV is the correction for the cell's size, mostly for the ions' polarisation beyond it. The motion and its forces are only those within the cell. By the forces that set off that motion, the phonons' mean energy is 62 meV, and so the Huang–Rhys factor is 38. That makes the band 0.90 eV wide at half its height in the cold, and 0.98 eV at 300 K. The two states' parabolas cross 1.1 eV up, which is the classical barrier to capture without light. Any error in HSE06's gap passes into these energies. Stiff modes rule the phonons' mean energy, so the Huang–Rhys factor is a lower bound. The hole is taken from its band's edge, though by this method it first traps itself in this crystal, by 1.85 eV, which would lower the zero-phonon line by as much. In our tests in GaN, this method's emission peaks were 0.15 to 0.9 eV too low.", "H is bonded at −1 as it is at +1, so it isn't a hydride there, and the two electrons are on the host.", "F₂ and H₂ are taken as no richer than at 1000 K and 1 bar, and all else is at 0 K. Steam and hydrogen's other gaseous compounds are counted only as solids at 0 K, so in a crystal that hydrogen reduces easily the true formation energy is higher. With the Fermi level less than 3.58 eV above the valence-band top, or less than 0.34 eV below the conduction-band bottom, its energy is below zero, so it would form until it had pushed the Fermi level back."], "on_the_method": {"known_error": "This sort of defect wasn't checked systematically, but donors' levels deeper than 0.1 eV were 0.4 eV from measured ones on average, and anion vacancies' 0.6 eV; formation energies were 0.5 eV off for Schottky and Frenkel pairs, nearly all in halides, and a like calculation of neutral oxygen vacancies was 0.8 eV off."}}, "run_times": {"this_property": ["Our DFT code, r²SCAN single point (8 atoms, 100 k-points): 5 s on 4 vCPUs (Intel Xeon).", "Our DFT code, HSE06 single point with band energies (8 atoms, 4×4×4 k-mesh, bands at 2 k-points): 12 s on 16 vCPUs (Intel Xeon).", "Our DFT code, r²SCAN single point with band energies (8 atoms, 6×6×6 k-mesh, bands at 4 k-points): 7 s on 4 vCPUs (Intel Xeon).", "Our DFT code, r²SCAN DFPT Γ-point phonons, permittivity and Born charges with their ground state (8 atoms, 100 k-points, further k-points of its own for the field's response): 9 s on 16 vCPUs (AMD EPYC).", "pydefect, finite-size charge corrections, 12 runs: 2 to 3 s each on 4 vCPUs (AMD EPYC), summing to 34 s.", "Its runs, timed or not, include those on the perfect crystal, and any on an element, but not those behind its hull of competing phases."]}}